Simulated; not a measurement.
{"material": "amorphous La₄₆Hf₃₇Zr₁₇ oxide", "family": "amorphous high-κ oxides", "design": {"base": "La", "second": "Hf", "second_percent": 37, "third": "Zr", "third_percent": 17, "fourth": null, "fourth_percent": 0, "nitrogen": 0}, "nominal_atomic_percent": {"Hf": 13.36, "La": 16.61, "O": 63.9, "Zr": 6.14}, "method": "One cell of this glass, which learned potentials quenched from the melt and DFT then relaxed. One cell's values scatter about the glass's. Springs kept the hot anions from pairing. So fast a quench leaves more disorder than a real glass has, and the composition may really crystallise or unmix. VASP then calculated the cells in r²SCAN+rVV10 at one k-point, without spin. A cell counts as relaxed if no force is over 0.15 eV/Å. A learned potential proposes how the ions follow a strain or a field, and directions in which it slides are pinned. That can leave one cell's modulus a fifth too high. The moduli are Voigt's averages, an upper bound. Neighbours are counted within 1.32 times the cation's usual distance to its three nearest anions, and their means are over the cations. The mean bond length averages each kind of bond's median. The formation energy is from the elements' crystals and molecules, whose runs had their own cutoff and k-meshes, with no correction. The electrons' responses are plain r²SCAN's. The spectrum is of independent electrons on a finer mesh, with the empty bands raised by HSE06's shift. Tauc's line is fitted where α is 30,000 to 200,000 per cm, and no gap is given where it ends well below the cells' lowest transitions. The index is at 633 nm, from ε∞ in a finite field, with that spectrum's dispersion.", "check_against_measurements": {"summary": "Against measurements on dense films and bulk glasses of oxides and oxynitrides, this method's mean error, and its root-mean-square error in a change, were: density 1% low and 5% (45 cases); Young's modulus 18% low and 21% (29 cases); index 1% high and 3% (34 cases); dielectric constant κ 3% low and 37% (76 cases); Tauc gap 13% low and 23% (31 cases, and 1 with no value). Over amorphous materials of all sorts, they were 1% high and 2% for 50 bond lengths, and 1% high and 13% for 53 coordination numbers. No formation energy or thermal conductivity was compared.", "properties": {"density": {"bar": "met", "least_change_taken_as_resolved": "12%"}, "Young's modulus": {"bar": "missed, with an error in a change of 21% (23% among films), against a bar of 11% and 64% for predicting no change", "least_change_taken_as_resolved": "26%"}, "refractive index": {"bar": "missed, with an error in a change of 4.1% among films, against a bar of 3.5% and 19% for predicting no change", "least_change_taken_as_resolved": "7%"}, "dielectric constant κ": {"bar": "missed, with an error in a change of 37% (45% among films), against a bar of 15% and 90% for predicting no change", "least_change_taken_as_resolved": "57%"}, "Tauc gap": {"bar": "missed, with an error in a change of 23%, against a bar of 9% and 39% for predicting no change", "least_change_taken_as_resolved": "26%"}, "mean bond length": {"bar": "missed, with an error in a change of 2.7% among films, against a bar of 2% and 22% for predicting no change", "least_change_taken_as_resolved": "4%"}, "mean coordination number": {"bar": "missed, with an error in a change of 13% (15% among films), against a bar of 10% and 69% for predicting no change", "least_change_taken_as_resolved": "17%"}}}, "known_limit": "In the comparison with measurements, five of nine films with much La or Zr had a calculated κ of 1.6 to 1.8 times the measured one, though two of LaLuO₃ had a third too little. So a rise in κ that comes from adding either may not be real.", "atoms_in_the_cell": {"Hf": 13, "La": 16, "O": 62, "Zr": 6}, "density_g_per_cm3": 7.282, "youngs_modulus_gpa": 110.981, "mean_coordination": 6.6, "mean_bond_length_angstrom": 2.296, "formation_energy_ev_per_atom": -3.768, "bulk_modulus_gpa": 108.24, "shear_modulus_gpa": 41.75, "failures": [], "structure_from_the_learned_potential": {"cubic_cell_side_angstrom": 11.17, "positions_angstrom": {"Hf": [[3.81, 5.155, 10.85], [9.595, 5.343, 7.843], [8.861, 0.865, 1.629], [10.198, 4.781, 2.191], [2.061, 3.823, 2.804], [1.579, 7.454, 1.862], [7.146, 3.158, 3.344], [6.97, 6.792, 1.626], [1.285, 0.589, 6.72], [1.471, 10.694, 9.801], [4.403, 8.914, 0.634], [6.7, 3.614, 6.565], [6.981, 9.348, 3.31]], "La": [[1.646, 7.333, 9.241], [6.836, 0.156, 5.926], [4.617, 5.674, 3.449], [6.76, 7.005, 9.216], [9.366, 1.807, 8.087], [1.726, 10.973, 2.183], [7.497, 3.585, 10.772], [3.413, 9.119, 4.765], [9.709, 8.89, 7.482], [0.162, 2.748, 10.768], [4.668, 1.788, 1.215], [4.533, 2.015, 8.636], [9.731, 8.468, 0.224], [7.214, 10.786, 9.788], [1.053, 6.294, 5.144], [10.248, 9.693, 4.071]], "O": [[6.332, 4.47, 4.743], [10.794, 3.814, 8.757], [2.204, 5.67, 7.268], [6.873, 4.792, 2.062], [8.294, 6.674, 6.85], [8.582, 8.067, 2.669], [1.619, 0.862, 0.087], [5.09, 3.654, 10.446], [9.097, 1.624, 10.658], [3.19, 3.96, 4.585], [1.299, 8.737, 3.618], [0.74, 3.967, 1.355], [3.979, 10.667, 1.402], [2.681, 1.894, 2.925], [0.095, 9.35, 9.376], [3.65, 4.175, 1.555], [9.52, 4.17, 0.485], [0.947, 9.118, 0.825], [0.445, 0.99, 8.641], [8.347, 8.694, 9.355], [7.847, 2.255, 5.127], [3.996, 6.438, 9.236], [7.097, 2.025, 1.537], [2.675, 0.291, 5.186], [7.002, 2.384, 8.289], [2.259, 6.49, 0.2], [0.153, 10.232, 6.149], [5.23, 6.514, 0.538], [8.086, 9.111, 5.154], [9.225, 2.821, 2.978], [9.063, 5.218, 4.0], [2.985, 9.28, 10.127], [5.248, 2.144, 6.271], [5.457, 10.082, 4.404], [2.462, 2.42, 6.835], [2.869, 8.362, 7.334], [3.668, 6.847, 5.193], [10.662, 0.326, 2.36], [8.076, 11.029, 3.26], [5.481, 4.959, 7.391], [8.462, 10.963, 7.606], [10.89, 1.862, 6.051], [5.543, 9.033, 10.008], [8.753, 3.845, 6.686], [6.225, 8.81, 1.515], [5.351, 2.135, 3.54], [2.369, 3.931, 9.554], [0.279, 4.098, 3.861], [11.089, 4.682, 6.359], [6.481, 7.226, 3.764], [10.856, 6.649, 1.827], [10.752, 6.863, 8.343], [5.484, 10.933, 7.801], [8.526, 10.387, 0.591], [8.116, 5.053, 9.096], [5.456, 8.028, 7.417], [10.265, 7.583, 5.17], [8.126, 6.756, 0.116], [3.555, 8.076, 2.283], [2.715, 11.059, 8.192], [2.128, 5.889, 3.103], [5.329, 0.864, 10.389]], "Zr": [[4.273, 9.471, 8.409], [8.338, 6.936, 4.844], [9.914, 3.304, 5.011], [1.437, 3.902, 7.729], [4.17, 6.474, 7.142], [3.759, 2.083, 4.858]]}}, "structure_relaxed_by_dft": {"cubic_cell_side_angstrom": 11.152, "positions_angstrom": {"Hf": [[3.794, 5.148, 10.833], [9.581, 5.326, 7.843], [8.854, 0.869, 1.629], [10.189, 4.778, 2.184], [2.053, 3.821, 2.818], [1.574, 7.451, 1.864], [7.152, 3.183, 3.335], [6.977, 6.801, 1.61], [1.293, 0.576, 6.719], [1.474, 10.674, 9.803], [4.397, 8.88, 0.627], [6.703, 3.625, 6.566], [6.947, 9.343, 3.303]], "La": [[1.646, 7.319, 9.228], [6.84, 0.168, 5.908], [4.606, 5.667, 3.419], [6.749, 6.979, 9.182], [9.359, 1.797, 8.073], [1.735, 10.963, 2.203], [7.485, 3.567, 10.765], [3.41, 9.098, 4.773], [9.692, 8.873, 7.456], [0.182, 2.736, 10.754], [4.653, 1.79, 1.22], [4.53, 2.025, 8.614], [9.723, 8.446, 0.185], [7.203, 10.77, 9.776], [1.056, 6.304, 5.147], [10.208, 9.643, 4.035]], "O": [[6.365, 4.517, 4.757], [10.763, 3.802, 8.745], [2.197, 5.652, 7.263], [6.859, 4.796, 2.049], [8.271, 6.646, 6.851], [8.544, 8.039, 2.641], [1.645, 0.877, 0.099], [5.073, 3.643, 10.438], [9.092, 1.621, 10.656], [3.173, 3.965, 4.592], [1.296, 8.719, 3.614], [0.735, 3.953, 1.359], [3.975, 10.638, 1.416], [2.678, 1.895, 2.936], [0.102, 9.333, 9.341], [3.638, 4.181, 1.556], [9.507, 4.18, 0.478], [0.952, 9.107, 0.806], [0.462, 1.0, 8.648], [8.331, 8.687, 9.334], [7.85, 2.268, 5.111], [3.995, 6.437, 9.229], [7.088, 2.018, 1.548], [2.661, 0.274, 5.167], [7.0, 2.357, 8.271], [2.246, 6.475, 0.198], [0.121, 10.238, 6.121], [5.205, 6.516, 0.551], [8.047, 9.072, 5.132], [9.229, 2.805, 2.953], [9.036, 5.186, 3.985], [2.989, 9.265, 10.124], [5.256, 2.166, 6.253], [5.438, 10.086, 4.401], [2.488, 2.399, 6.827], [2.856, 8.342, 7.313], [3.659, 6.827, 5.184], [10.647, 0.317, 2.358], [8.062, 11.011, 3.259], [5.466, 4.935, 7.423], [8.451, 10.939, 7.583], [10.919, 1.896, 6.064], [5.541, 9.01, 9.989], [8.752, 3.827, 6.685], [6.223, 8.81, 1.493], [5.342, 2.204, 3.541], [2.356, 3.934, 9.53], [0.284, 4.102, 3.86], [11.061, 4.69, 6.353], [6.45, 7.229, 3.745], [10.835, 6.654, 1.822], [10.727, 6.85, 8.359], [5.459, 10.916, 7.759], [8.523, 10.363, 0.591], [8.081, 5.013, 9.062], [5.438, 8.006, 7.386], [10.22, 7.545, 5.153], [8.113, 6.725, 0.083], [3.557, 8.047, 2.286], [2.708, 11.021, 8.181], [2.118, 5.885, 3.098], [5.315, 0.856, 10.375]], "Zr": [[4.271, 9.449, 8.392], [8.276, 6.897, 4.845], [9.907, 3.299, 5.005], [1.418, 3.877, 7.704], [4.158, 6.441, 7.126], [3.744, 2.084, 4.864]]}}, "run_times": ["melt and quench on the learned potential PET-MAD-S 1.6 (with VASP's single points, to correct its pressure), 6 runs (97 atoms): 4,386 to 8,925 s each on 4 vCPUs (AMD EPYC, Intel Xeon).", "r²SCAN+rVV10 relaxation in VASP, 6 runs (97 atoms): 465 to 2,498 s each on 16 vCPUs (AMD EPYC, Intel Xeon).", "r²SCAN response to a field in VASP, 4 runs (97 atoms): 2,237 to 3,232 s each on 16 vCPUs (AMD EPYC).", "r²SCAN+rVV10 force constants in VASP, 4 runs (97 atoms): 808 to 2,597 s each on 16 vCPUs (AMD EPYC).", "r²SCAN+rVV10 elastic constants in VASP, 6 runs (97 atoms): 1,424 to 5,225 s each on 16 vCPUs (AMD EPYC, Intel Xeon).", "HSE06 levels in VASP, 4 runs (97 atoms): 305 to 517 s each on 16 vCPUs (AMD EPYC).", "r²SCAN optical spectrum in VASP, 4 runs (97 atoms): 1,058 to 1,561 s each on 16 vCPUs (AMD EPYC)."]}